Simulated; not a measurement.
{"formula": "Pr2O3", "space_group": "P-3m1", "property": "relaxed structure and ground state", "method": {"name": "optB88-vdW", "program": "VASP 6.6.1", "in_general": "The crystal is relaxed with density functional theory in VASP, a plane-wave PAW code, using optB88-vdW, a nonlocal van der Waals functional, with spin. DFT starts from a learned potential's guess (PET-MAD or PET-OMat) where that lies near the starting structure, and from the starting structure too where the guess goes far. A few collinear magnetic orders are tried wherever a moment survives, and the relaxation keeps the starting symmetry unless such an order lowers it. All this is at 0 K, for perfectly ordered crystals, without zero-point energy, spin–orbit coupling or a Hubbard U. VASP gives the energies, forces and stresses, and our own optimiser moves the atoms and the cell, with the stress corrected for the finite cutoff.", "caveats": ["Holding 4f in the core can leave false steps in formation energy against La and Lu, which keep it in the valence. We haven't measured them in optB88-vdW. A frozen 4f shell overstates the lanthanides' contraction. In our r²SCAN tests against measured cells, insulators' volumes were typically 2% too large with Pr or Nd and 1 to 2% too small with Dy to Tm, against 0.5% too large with Y, La or Lu.", "A structure of 1926 has it in P321. This is the accepted one, in P-3m1.", "Our PAW files hold the 4f electrons of Pr in the core, as those of a trivalent ion, so its 4f moments and levels are left out unless a method treats that shell by name."]}, "notes": ["Pr is calculated as trivalent, with its 4f electrons held in the core, so their moment and levels are left out.", "Holding 4f in the core can leave false steps in formation energy against La and Lu, which keep it in the valence. We haven't measured them in optB88-vdW. A frozen 4f shell overstates the lanthanides' contraction. In our r²SCAN tests against measured cells, insulators' volumes were typically 2% too large with Pr or Nd and 1 to 2% too small with Dy to Tm, against 0.5% too large with Y, La or Lu."], "values": {"volume_Å3_per_atom": 16.01, "density_g_per_cm3": 6.84, "formation_energy_eV_per_atom": -3.567, "band_gap_eV": 3.78, "least_direct_gap_eV": 4.09, "magnetic_order_without_4f_moments": "none"}, "structure": {"cell": {"a": 3.896, "c": 6.093}, "sites": [["Pr", "2d", "1/3", "2/3", 0.2472], ["O", "1a", 0, 0, 0], ["O", "2d", "1/3", "2/3", 0.6454]], "relaxed_in": "optB88-vdW", "starting_structure": "a calculated one from the Materials Project", "before_relaxation": {"space_group": "P-3m1", "cell": {"a": 3.889, "c": 6.059}, "sites": [["Pr", "2d", "1/3", "2/3", 0.2472], ["O", "1a", 0, 0, 0], ["O", "2d", "1/3", "2/3", 0.6455]]}}, "notes_on_the_results": {"notes": ["Relaxed Pr₂O₃: space group P-3m1, 5 atoms in the primitive cell, 16.01 Å³ per atom, 6.84 g/cm³", "Neighbours: Pr has 7 O (3 at 2.34, 1 at 2.43 and 3 at 2.71 Å). O1 has 6 Pr at 2.71 Å. O2 has 4 Pr (3 at 2.34 and 1 at 2.43 Å). The shortest Pr–Pr distance is 3.76 Å.", "Formation energy: −3.567 eV per atom, from double hcp Pr (space group P6_3/mmc) and O₂ molecules.", "Magnetism: no moments survive from a start with parallel spins. Pr's 4f moment is left out, since its 4f electrons are held in the core.", "Band gap (optB88-vdW): 3.78 eV, indirect, from Γ to K. The least direct gap is 4.09 eV, at K."]}, "run_times": {"this_calculation": ["VASP, optB88-vdW single point, 2 runs (5 atoms): 21 s (75 k-points, spin-polarised, light settings) and 39 s (288 k-points) on 16 vCPUs.", "The learned potential PET-OMat, finite-difference Hessian to precondition DFT's relaxation (5 atoms): 9 s on 4 vCPUs (AMD EPYC).", "VASP, optB88-vdW relaxation (5 atoms, 75 k-points, 3 steps): 44 s on 16 vCPUs (AMD EPYC).", "VASP, optB88-vdW single point with band energies (5 atoms, 144 k-points, bands at 108 k-points): 42 s on 16 vCPUs (AMD EPYC).", "Together these used 40 vCPU-minutes."]}}